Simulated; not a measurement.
{"formula": "La2O2Te", "space_group": "I4/mmm", "property": "relaxed structure and ground state", "method": {"name": "B3LYP", "program": "dft", "in_general": "The crystal is relaxed with density functional theory in a plane-wave PAW code, using B3LYP, a hybrid functional that was fitted to molecules, with a fifth of exact exchange, with spin. DFT starts from a learned potential's guess (PET-MAD or PET-OMat) where that lies near the starting structure, and from the starting structure too where the guess goes far. A few collinear magnetic orders are tried wherever a moment survives, and the relaxation keeps the starting symmetry unless such an order lowers it. All this is at 0 K, for perfectly ordered crystals, without zero-point energy, spin–orbit coupling, a Hubbard U or long-range dispersion forces. Here r²SCAN relaxes each crystal first and searches its magnetic orders. B3LYP then relaxes it again on a coarser k-mesh, and its energy is corrected to the usual mesh by the change that r²SCAN shows between the two. In HSE06, where we tested it, that leaves an error of about 2 meV per atom in an insulator, and up to 20 in a metal. Where both functionals give a crystal no moments and a gap of over 0.15 eV, and r²SCAN shows that the coarser mesh displaces its structure, that is corrected in the same way.", "caveats": ["Spin–orbit coupling, which is left out, may narrow this gap. In our tests on 257 tellurides, pooled over methods from PBE and r²SCAN to hybrids and G₀W₀, it took 0.2 eV off the gap in the median, and up to 0.6."]}, "structure": {"cell": {"a": 4.17, "c": 13.397}, "sites": [["La", "4e", 0, 0, 0.3395], ["O", "4d", 0, 0.5, 0.25], ["Te", "2a", 0, 0, 0]], "relaxed_in": "B3LYP", "starting_structure": "a measured one from the Crystallography Open Database", "before_relaxation": {"space_group": "I4/mmm", "cell": {"a": 4.123, "c": 13.096}, "sites": [["La", "4e", 0, 0, 0.3417], ["O", "4d", 0, 0.5, 0.25], ["Te", "2a", 0, 0, 0]]}}, "values": {"volume_Å3_per_atom": 23.3, "density_g_per_cm3": 6.24, "formation_energy_eV_per_atom": -3.307, "band_gap_eV": 3.21, "least_direct_gap_eV": 3.5, "magnetic_order": "none"}, "measured": ["Measured at an unlisted temperature: a = 4.123 Å and c = 13.096 Å (Weber and Schleid, Zeitschrift für anorganische und allgemeine Chemie 625, 1833, 1999; COD 1522145). The relaxed volume is 4.6% larger. In the measured cell, the relaxed fractional coordinates put every atom within 0.03 Å of its measured place."], "notes_on_the_results": {"notes": ["Relaxed La₂O₂Te: space group I4/mmm, 5 atoms in the primitive cell, 23.30 Å³ per atom, 6.24 g/cm³", "Neighbours: La has 4 O at 2.40 Å and 4 Te at 3.65 Å [LaO₄Te₄ square antiprism]. O has 4 La at 2.40 Å. Te has 8 La at 3.65 Å. The shortest La–La distance is 3.80 Å.", "Formation energy: −3.307 eV per atom, from double hcp La (space group P6_3/mmc), O₂ molecules and trigonal Te (space group P3_121).", "Magnetism: no moments.", "r²SCAN had relaxed the crystal to 22.46 Å³ per atom.", "Band gap (B3LYP): 3.21 eV, indirect, from a point near k = (0.33, 0, 0) to a point near k = (0.4, 0.4, 1). The least direct gap is 3.50 eV, at the zone-boundary point k = (0, 0, 1). Spin–orbit coupling, which is left out, may narrow this gap. In our tests on 257 tellurides, pooled over methods from PBE and r²SCAN to hybrids and G₀W₀, it took 0.2 eV off the gap in the median, and up to 0.6. On this structure r²SCAN's gap is 2.40 eV, and its least direct gap is 2.55 eV. Here k is in the reciprocal axes of the conventional cell."]}, "run_times": {"this_calculation": ["r²SCAN single point, 4 runs (5 atoms): from 5 s (400 k-points) to 14 s (100 k-points, spin-polarised) on 4 vCPUs, summing to 31 s.", "r²SCAN relaxation (5 atoms, 100 k-points, 6 steps): 6 s on 4 vCPUs (AMD EPYC).", "B3LYP relaxation (5 atoms, 75 k-points, 5 steps): 85 s on 16 vCPUs (Intel Xeon).", "r²SCAN single point with band energies, 2 runs (5 atoms, 72 k-points): 4 s (bands at 26 k-points) and 7 s (bands at 62 k-points) on 4 vCPUs (AMD EPYC).", "B3LYP single point with band energies (5 atoms, 72 k-points, bands at 1 k-point): 10 s on 16 vCPUs (Intel Xeon).", "Together these used 29 vCPU-minutes."]}}